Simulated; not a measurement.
{"formula": "Ac2AlN3", "space_group": "Cmce", "property": "electric field gradients and quadrupole couplings", "method": {"name": "r²SCAN", "program": "dft", "known_error": "In our tests on 74 crystals, 83 quadrupole couplings of various elements lay typically 10% from the measured ones, and within 25% four times in five, though small ones can be far off."}, "notes": ["The gradients are for atoms at rest. Vzz is the tensor's principal value of largest size. A coupling is the size of eQVzz/h, for the isotope's tabulated quadrupole moment Q (Stone, IAEA, INDC(NDS)-0833, 2021). A site's number counts its element's sites in the structure's order.", "We haven't compared a gradient at Ac1 and Ac2 with measurement, so the known error doesn't cover it.", "The values leave out spin–orbit coupling.", "The remaining notes are on the crystal's structure and ground state.", "The gap in r²SCAN is typically 20 to 30% too narrow, by our tests."], "structure": {"cell": {"a": 5.837, "b": 11.289, "c": 12.342}, "sites": [["Al", "8f", 0, 0.2468, 0.1643], ["Ac", "8f", 0, 0.0502, 0.3529], ["Ac", "8f", 0, 0.1438, 0.9205], ["N", "8e", 0.25, 0.2843, 0.25], ["N", "8f", 0, 0.0783, 0.1333], ["N", "8f", 0, 0.1524, 0.5382]], "relaxed_in": "r²SCAN", "starting_structure": "a calculated one from the Alexandria database"}, "values": {"sites": {"Al": {"Vzz_1e21_V_per_m2": 0.43, "asymmetry": 0.08, "Vzz_axis": "at 80° to its shortest bond (to N)", "isotope": "27Al", "quadrupole_coupling_size_MHz": 1.53, "highest_NQR_line_MHz": 0.458}, "Ac1": {"Vzz_1e21_V_per_m2": -44.7, "asymmetry": 0.25}, "Ac2": {"Vzz_1e21_V_per_m2": -29.4, "asymmetry": 0.46}, "N1": {"Vzz_1e21_V_per_m2": 3.17, "asymmetry": 0.61, "isotope": "14N", "quadrupole_coupling_size_MHz": 1.57, "highest_NQR_line_MHz": 1.41}, "N2": {"Vzz_1e21_V_per_m2": 1.75, "asymmetry": 0.31, "isotope": "14N", "quadrupole_coupling_size_MHz": 0.866, "highest_NQR_line_MHz": 0.717}, "N3": {"Vzz_1e21_V_per_m2": 2.09, "asymmetry": 0.42, "isotope": "14N", "quadrupole_coupling_size_MHz": 1.03, "highest_NQR_line_MHz": 0.884}}}, "ground_state": {"method": "r²SCAN", "program": "dft", "energy_above_hull_meV_per_atom": 0, "magnetic_order": "none"}, "notes_on_the_results": {"notes": ["Among the atoms of Al, Vzz lies along 2 different directions.", "By Löwdin's projections, Al's p orbital along the axis of Vzz holds 0.51 electrons, and the two across it 0.50 each on average. These counts move charge from anions to cations, so they compare only between sites with like neighbours, and to about 0.03 electron. In our tests an imbalance of under 0.2 electron followed the gradient poorly."]}, "run_times": {"this_property": ["r²SCAN single point with electric field gradients (24 atoms, 120 k-points): 6 s on 16 vCPUs (AMD EPYC).", "r²SCAN single point (24 atoms, 120 k-points): 9 s on 16 vCPUs (AMD EPYC).", "Together these used 4.0 vCPU-minutes."]}}